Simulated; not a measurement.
{"material": "amorphous Si₅₁B₃₂Ge₁₇ oxide", "family": "silicate glasses and oxynitrides", "design": {"base": "Si", "second": "Ge", "second_percent": 17, "third": "B", "third_percent": 32, "fourth": null, "fourth_percent": 0, "nitrogen": 0}, "nominal_atomic_percent": {"B": 11.27, "Ge": 5.99, "O": 64.79, "Si": 17.96}, "method": "One cell of this glass, which learned potentials quenched from the melt and DFT then relaxed. One cell's values scatter about the glass's. Springs kept the hot anions from pairing. So fast a quench leaves more disorder than a real glass has, and the composition may really crystallise or unmix. VASP then calculated the cells in r²SCAN+rVV10 at one k-point, without spin. A learned potential proposes how the ions follow a strain or a field, and directions in which it slides are pinned. That can leave one cell's modulus a fifth too high. The moduli are Voigt's averages, an upper bound. Neighbours are counted within 1.32 times the cation's usual distance to its three nearest anions, and their means are over the cations. The mean bond length averages each kind of bond's median. The formation energy is from the elements' crystals and molecules, with no correction. The electrons' responses are plain r²SCAN's. The spectrum is of independent electrons on a finer mesh, with the empty bands raised by HSE06's shift. Tauc's line is fitted where α is 30,000 to 100,000 per cm, and no gap is given where it ends well below the cells' lowest transitions. The index is at 633 nm, from ε∞ in a finite field, with that spectrum's dispersion.", "check_against_measurements": {"summary": "Against measurements on dense films and bulk glasses of oxides and oxynitrides, this method's mean error, and its root-mean-square error in a change, were: density 1% low and 5% (45 cases); Young's modulus 18% low and 21% (29 cases); index 1% high and 3% (34 cases); dielectric constant κ 3% low and 37% (76 cases); Tauc gap 13% low and 23% (31 cases, and 1 with no value). Over amorphous materials of all sorts, they were 1% high and 2% for 50 bond lengths, and 1% high and 13% for 53 coordination numbers. No formation energy or thermal conductivity was compared.", "properties": {"density": {"bar": "met", "least_change_taken_as_resolved": "12%"}, "Young's modulus": {"bar": "missed, with an error in a change of 21% (23% among films), against a bar of 11% and 64% for predicting no change", "least_change_taken_as_resolved": "26%"}, "refractive index": {"bar": "missed, with an error in a change of 4.1% among films, against a bar of 3.5% and 19% for predicting no change", "least_change_taken_as_resolved": "7%"}, "dielectric constant κ": {"bar": "missed, with an error in a change of 37% (45% among films), against a bar of 15% and 90% for predicting no change", "least_change_taken_as_resolved": "57%"}, "Tauc gap": {"bar": "missed, with an error in a change of 23%, against a bar of 9% and 39% for predicting no change", "least_change_taken_as_resolved": "26%"}, "mean bond length": {"bar": "missed, with an error in a change of 2.7% among films, against a bar of 2% and 22% for predicting no change", "least_change_taken_as_resolved": "4%"}, "mean coordination number": {"bar": "missed, with an error in a change of 13% (15% among films), against a bar of 10% and 69% for predicting no change", "least_change_taken_as_resolved": "17%"}}}, "atoms_in_the_cell": {"B": 12, "Ge": 6, "O": 66, "Si": 18}, "density_g_per_cm3": 2.349, "youngs_modulus_gpa": 44.911, "mean_coordination": 3.639, "mean_bond_length_angstrom": 1.575, "formation_energy_ev_per_atom": -2.62, "static_dielectric_constant": 3.828, "refractive_index": 1.48, "tauc_gap_ev": 7.133, "bulk_modulus_gpa": 27.741, "shear_modulus_gpa": 18.254, "electronic_dielectric_constant": 2.165, "hse06_gap_between_levels_at_gamma_ev": 6.728, "failures": [], "structure_from_the_learned_potential": {"cubic_cell_side_angstrom": 11.469, "positions_angstrom": {"B": [[5.87, 8.983, 6.486], [5.335, 3.076, 2.423], [6.122, 7.286, 8.445], [10.183, 7.362, 7.98], [0.997, 4.123, 1.486], [3.149, 5.386, 8.103], [8.938, 3.115, 5.691], [3.454, 0.639, 0.519], [5.195, 4.303, 7.019], [0.732, 7.939, 2.224], [5.39, 4.472, 0.552], [6.706, 7.291, 4.873]], "Ge": [[7.017, 0.616, 2.733], [2.819, 5.222, 10.921], [5.649, 1.712, 7.718], [8.729, 5.454, 4.436], [5.633, 11.426, 5.252], [0.507, 2.45, 6.807]], "O": [[6.342, 8.531, 5.303], [6.368, 10.952, 1.599], [3.061, 4.686, 9.278], [9.407, 8.396, 8.436], [11.284, 7.169, 1.562], [9.015, 4.472, 5.861], [10.185, 5.661, 3.532], [1.862, 8.042, 5.732], [6.721, 7.474, 0.594], [8.845, 2.315, 6.794], [8.409, 4.059, 8.755], [11.184, 4.608, 1.318], [8.27, 6.16, 10.335], [7.013, 6.311, 8.052], [4.523, 0.261, 11.342], [4.28, 11.377, 4.156], [0.088, 0.789, 6.437], [8.695, 0.995, 2.415], [2.45, 0.991, 1.115], [4.457, 5.328, 0.071], [4.926, 4.093, 3.277], [9.69, 6.114, 8.099], [2.857, 0.1, 6.339], [5.092, 3.233, 1.088], [11.353, 9.719, 5.649], [5.623, 7.312, 9.72], [9.007, 2.577, 4.45], [10.936, 3.194, 8.003], [11.394, 7.533, 7.415], [8.704, 10.619, 9.612], [9.76, 0.04, 4.656], [1.4, 3.615, 2.698], [9.609, 10.734, 7.232], [5.976, 2.001, 2.943], [0.466, 8.268, 3.514], [5.571, 3.432, 8.012], [11.285, 10.019, 9.267], [8.886, 6.07, 1.343], [1.883, 8.343, 1.612], [5.651, 8.22, 7.592], [6.989, 0.806, 8.316], [5.838, 4.269, 5.814], [5.551, 10.304, 6.589], [5.723, 6.457, 4.407], [0.547, 3.254, 5.245], [8.048, 6.998, 4.923], [5.612, 1.536, 5.99], [2.152, 1.501, 4.167], [4.171, 5.19, 7.205], [6.708, 4.83, 0.552], [7.046, 11.268, 4.269], [1.951, 10.302, 4.2], [9.187, 1.704, 9.382], [1.96, 11.416, 8.87], [1.987, 9.49, 10.727], [7.399, 4.631, 3.649], [4.218, 1.05, 8.444], [2.01, 8.882, 8.21], [2.205, 6.301, 7.755], [2.147, 6.833, 10.891], [6.104, 9.709, 10.77], [4.16, 8.311, 0.283], [2.069, 2.296, 7.556], [11.147, 1.734, 3.2], [7.1, 0.725, 10.894], [1.883, 4.15, 0.439]], "Si": [[1.073, 9.081, 4.761], [2.764, 0.83, 7.787], [1.434, 9.949, 9.276], [5.629, 8.187, 11.087], [10.556, 11.076, 5.978], [0.957, 2.528, 3.809], [10.374, 5.877, 1.925], [8.312, 5.665, 8.81], [6.041, 11.137, 0.037], [9.668, 1.317, 3.674], [1.52, 7.665, 7.273], [9.358, 2.857, 8.256], [7.629, 6.147, 0.34], [8.003, 0.607, 9.551], [2.774, 0.116, 4.71], [5.92, 4.84, 4.303], [9.8, 9.952, 8.637], [2.545, 8.243, 0.133]]}}, "structure_relaxed_by_dft": {"cubic_cell_side_angstrom": 11.456, "positions_angstrom": {"B": [[5.858, 8.986, 6.481], [5.328, 3.052, 2.41], [6.096, 7.264, 8.432], [10.174, 7.342, 7.964], [0.989, 4.11, 1.48], [3.168, 5.391, 8.098], [8.921, 3.106, 5.68], [3.446, 0.653, 0.563], [5.213, 4.31, 7.008], [0.732, 7.93, 2.231], [5.386, 4.457, 0.544], [6.678, 7.286, 4.855]], "Ge": [[7.022, 0.601, 2.719], [2.815, 5.211, 10.902], [5.66, 1.72, 7.708], [8.707, 5.446, 4.429], [5.639, 11.425, 5.244], [0.513, 2.452, 6.797]], "O": [[6.301, 8.522, 5.289], [6.373, 10.914, 1.591], [3.068, 4.671, 9.264], [9.405, 8.383, 8.421], [11.289, 7.137, 1.57], [8.988, 4.465, 5.856], [10.171, 5.653, 3.532], [1.866, 8.035, 5.723], [6.712, 7.469, 0.583], [8.84, 2.301, 6.784], [8.387, 4.038, 8.743], [11.156, 4.582, 1.321], [8.253, 6.151, 10.309], [6.973, 6.273, 8.036], [4.504, 0.269, 11.362], [4.282, 11.354, 4.152], [0.092, 0.791, 6.432], [8.696, 0.995, 2.394], [2.446, 0.999, 1.169], [4.448, 5.321, 0.078], [4.914, 4.071, 3.261], [9.657, 6.099, 8.071], [2.87, 0.099, 6.341], [5.092, 3.21, 1.07], [11.342, 9.71, 5.668], [5.593, 7.288, 9.708], [8.999, 2.575, 4.434], [10.924, 3.191, 7.995], [11.395, 7.501, 7.417], [8.687, 10.597, 9.62], [9.751, 0.044, 4.648], [1.407, 3.617, 2.694], [9.583, 10.734, 7.232], [5.97, 1.977, 2.934], [0.454, 8.27, 3.516], [5.591, 3.441, 8.006], [11.271, 10.023, 9.247], [8.875, 6.075, 1.339], [1.882, 8.341, 1.617], [5.659, 8.226, 7.591], [6.998, 0.804, 8.3], [5.843, 4.27, 5.796], [5.551, 10.311, 6.588], [5.702, 6.448, 4.373], [0.541, 3.26, 5.235], [8.022, 6.988, 4.922], [5.612, 1.55, 5.978], [2.163, 1.512, 4.18], [4.19, 5.203, 7.197], [6.703, 4.823, 0.552], [7.054, 11.249, 4.262], [1.937, 10.305, 4.206], [9.184, 1.692, 9.382], [1.963, 11.421, 8.871], [1.976, 9.483, 10.719], [7.386, 4.623, 3.623], [4.23, 1.062, 8.444], [2.008, 8.892, 8.196], [2.23, 6.314, 7.766], [2.144, 6.826, 10.879], [6.071, 9.701, 10.735], [4.15, 8.296, 0.291], [2.081, 2.304, 7.538], [11.147, 1.729, 3.193], [7.072, 0.729, 10.88], [1.871, 4.146, 0.428]], "Si": [[1.065, 9.077, 4.764], [2.776, 0.839, 7.784], [1.433, 9.954, 9.267], [5.611, 8.175, 11.066], [10.536, 11.068, 5.978], [0.966, 2.531, 3.804], [10.359, 5.859, 1.924], [8.283, 5.643, 8.786], [6.019, 11.12, 0.035], [9.664, 1.317, 3.66], [1.529, 7.662, 7.267], [9.348, 2.842, 8.25], [7.62, 6.139, 0.332], [7.995, 0.602, 9.55], [2.779, 0.121, 4.712], [5.906, 4.83, 4.281], [9.781, 9.942, 8.631], [2.537, 8.236, 0.137]]}}, "run_times": ["melt and quench on the learned potential PET-MAD-S 1.6, 6 runs (97 to 102 atoms): 7,337 to 10,898 s each on 4 vCPUs (AMD EPYC).", "r²SCAN+rVV10 relaxation in VASP, 6 runs (97 to 102 atoms): 442 to 2,514 s each on 16 vCPUs (AMD EPYC, Intel Xeon).", "r²SCAN response to a field in VASP, 4 runs (97 to 102 atoms): 820 to 3,049 s each on 16 vCPUs (AMD EPYC, Intel Xeon).", "r²SCAN response to a field in VASP (again, by damped steps, as the Born charges had missed their sum rule), 2 runs (102 atoms): 1,590 to 2,656 s each on 16 vCPUs (AMD EPYC, Intel Xeon).", "r²SCAN+rVV10 force constants in VASP, 4 runs (97 to 102 atoms): 821 to 1,129 s each on 16 vCPUs (AMD EPYC, Intel Xeon).", "r²SCAN+rVV10 elastic constants in VASP, 6 runs (97 to 102 atoms): 1,428 to 2,174 s each on 16 vCPUs (AMD EPYC, Intel Xeon).", "HSE06 levels in VASP, 4 runs (97 to 102 atoms): 151 to 210 s each on 16 vCPUs (AMD EPYC, Intel Xeon).", "r²SCAN optical spectrum in VASP, 4 runs (97 to 102 atoms): 402 to 660 s each on 16 vCPUs (AMD EPYC, Intel Xeon)."]}